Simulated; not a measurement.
{"material": "amorphous SiO₂/largely crystalline HfO₂ with an oxide layer of 50% Dy and 50% Po", "family": "dipole layers between amorphous silica and largely crystalline hafnia", "design": {"dopant": "Dy", "codopant": "Po", "share": 50}, "added_cations_1e14_per_cm2": {"Dy": 3.63, "Po": 3.63}, "method": "Learned potentials made this structure. NEP89 quenched the two films, and PET-MAD relaxed them, and then, with every mass set to 25 u, melted the middle of the stack at 5000 K, held it at 3200 K for 4.5 ps, cooled it to 1400 K in 9 ps and then to 100 K, and relaxed it. r²SCAN in our DFT code at 500 eV (PAW, Γ point, dipole correction) then relaxed it for up to 12 steps, towards 0.12 eV/Å. Atoms tagged 0 stayed where the potentials put them, and those tagged 2 moved as one body. The undoped stacks' and crystalline oxides' values were calculated beforehand in our DFT code, with the same PAW files. A threshold shift is the vacuum step of a blank, which is the same stack with a layer of HfO₂, less this stack's. The learned potential is poor for open 4f shells, so it melted Y in place of Dy, and only the DFT relaxation tells the two apart. There Dy is trivalent, with its 4f electrons held in the core, so their levels are left out of the gap.", "check_against_measurements": "This method missed its check: for six elements, differences between mean shifts were 0.32 V off, where 0.25 was allowed and predicting no change gives 0.44. That supports a large change's direction, and not its size. The other quantities are unchecked. Measured with Dy alone, in other stacks: about −0.25 V from a 1 nm cap, of which an unknown share reached the interface (Van Elshocht et al., Journal of Vacuum Science and Technology B 27, 209, 2009). No measured shift was compared for Po.", "limits": "There is no silicon channel, gate metal or fixed charge, and the layer was put at the interface by hand. The potentials have no explicit long-range electrostatics. PET-MAD's energies favour large dipoles more than r²SCAN's do, so it probably exaggerates differences between layers. The slab's free faces can set its gap. The melt's height is fixed by an assumed volume for each oxide, which the added thickness mostly repeats.", "note": "This is one small glass. Its step scatters from glass to glass by 0.6 to 1.2 V, depending on the layer, so only the mean of many is a prediction. A state's shares are as our DFT code divides it among the atoms, and another division would give other shares.", "caution": "Some of these results are doubtful; see the notes after them.", "zero_of_the_shifts": "The blank only adds HfO₂ to HfO₂, which should shift nothing, yet its vacuum step lies 0.26 ± 0.05 V from that of the stack with no layer, for an unknown cause. So the zero of these shifts is unsure by about that much, and those from the blank were mostly more negative than the measured ones.", "threshold_shift_of_all_cells_V": {"mean": -0.681, "standard_error": 0.073, "cells": 126, "mean_from_the_stack_with_no_layer": -0.402}, "r2SCAN": {"vacuum_step_hafnia_less_silica_eV": 0.278, "slab_gap_eV": 2.258, "highest_filled_state_shares": {"O": 0.95, "Si": 0.0, "Hf": 0.05, "Po": 0.0, "Dy": 0.0}, "lowest_empty_state_shares": {"O": 0.47, "Si": 0.02, "Hf": 0.0, "Po": 0.5, "Dy": 0.01}, "threshold_shift_V": -2.103, "largest_force_left_eV_per_angstrom": 0.08, "dopants": {"Dy": {"effective_coordination_number": 4.5, "oxygen_bond_angstrom": 2.204, "share_of_its_oxygens_on_Si": 0.56, "share_of_its_oxygens_on_Hf": 0.56}, "Po": {"effective_coordination_number": 3.7, "oxygen_bond_angstrom": 2.075, "share_of_its_oxygens_on_Si": 0.35, "share_of_its_oxygens_on_Hf": 0.59}}, "Si_O_Si_bridges": 40, "oxygens_on_one_Si": 16, "O_O_bonds": 0}, "structure_from_the_learned_potentials": {"cell_angstrom": [10.5, 10.5, 29.0], "elements": "O Si O O O O O O Si Si O O O Si O O O Si O O Si O O O Si Si O Si Si Si Si O O O O O O Si Si O Si O Si O O O O O Si Si O O O Si O O O Si O O Si O Si O O Si Si O O O O O Hf O O O Hf O O O O O O O O O Hf O Hf O O O O O O O Hf O O O O O Hf O Hf O O O Hf O Hf Hf Hf O O O Hf O Hf Hf O O O Hf Hf O Hf O Hf O O Hf O O O Hf O Hf Hf Hf O Hf O O O Po O Dy Po Dy O O O O Po O O O Dy O Dy O Po O O O", "tags": "1100001100011111010100011011000110001000100101011100010010010101011010002121112222112222121221221112211112122222121211112112212221221111121221111111111111111111111111", "positions_angstrom": [[3.56, 8.492, 14.438], [0.746, 1.176, 9.076], [7.84, 9.416, 5.473], [8.157, 5.403, 7.263], [1.144, 0.239, 5.72], [3.814, 4.537, 5.461], [7.4, 9.062, 9.864], [6.612, 0.934, 9.577], [5.002, 1.686, 5.996], [2.759, 5.348, 6.423], [5.724, 2.92, 5.25], [5.294, 4.188, 14.88], [4.792, 9.474, 9.989], [4.436, 9.214, 11.58], [7.038, 5.448, 16.472], [3.81, 7.713, 11.861], [7.448, 3.324, 8.771], [8.538, 5.73, 17.058], [1.737, 1.59, 7.842], [3.205, 10.172, 12.044], [8.158, 5.497, 5.635], [0.932, 2.723, 5.522], [3.029, 6.828, 5.842], [9.367, 4.876, 9.657], [8.456, 8.355, 10.824], [9.995, 9.21, 8.526], [9.88, 8.519, 9.981], [6.067, 4.157, 16.331], [6.322, 9.556, 6.039], [4.019, 7.942, 6.458], [8.679, 4.283, 8.313], [5.22, 6.494, 13.64], [4.83, 4.281, 12.315], [1.177, 5.092, 6.322], [6.14, 9.698, 7.657], [0.122, 8.522, 5.477], [4.841, 4.155, 17.412], [4.744, 5.787, 8.32], [5.435, 4.437, 5.704], [9.903, 0.354, 8.575], [3.765, 7.266, 13.449], [5.652, 0.36, 5.379], [0.051, 3.935, 6.1], [4.055, 2.462, 20.354], [9.838, 3.474, 7.495], [5.127, 2.989, 9.949], [8.956, 8.503, 7.513], [1.626, 0.373, 10.148], [1.923, 0.601, 11.748], [6.176, 2.317, 8.912], [4.578, 7.365, 7.894], [5.369, 8.294, 5.626], [9.338, 4.465, 5.146], [5.776, 4.987, 13.521], [8.583, 6.984, 5.235], [2.973, 9.179, 6.367], [0.278, 2.512, 9.883], [1.333, 9.26, 6.324], [5.412, 1.902, 7.541], [5.138, 5.563, 9.856], [9.041, 8.372, 5.891], [5.728, 9.484, 12.464], [1.845, 1.586, 6.222], [8.691, 9.081, 12.28], [5.596, 4.886, 7.266], [4.561, 4.281, 10.699], [6.184, 9.897, 9.273], [3.397, 1.702, 5.813], [0.575, 0.21, 12.568], [3.217, 5.222, 8.006], [0.969, 8.95, 7.881], [6.674, 5.241, 5.006], [6.512, 7.759, 23.568], [8.802, 4.414, 18.052], [10.468, 6.02, 23.941], [10.147, 6.627, 13.429], [3.57, 0.654, 19.608], [2.898, 4.233, 18.834], [2.41, 9.516, 23.989], [5.215, 9.508, 23.938], [2.728, 4.261, 22.165], [0.009, 4.272, 21.978], [6.426, 8.62, 18.815], [2.232, 5.98, 16.635], [2.411, 6.01, 23.982], [7.984, 0.762, 22.177], [6.51, 0.759, 23.565], [7.656, 9.513, 23.994], [7.975, 4.361, 19.888], [0.015, 0.763, 21.981], [4.038, 7.732, 18.126], [10.46, 2.524, 23.932], [2.734, 0.761, 22.173], [9.147, 6.005, 20.354], [5.265, 7.753, 21.98], [7.987, 7.766, 22.184], [2.03, 7.889, 17.451], [7.358, 10.362, 16.755], [9.63, 5.357, 15.888], [5.258, 4.258, 21.972], [2.404, 2.515, 23.983], [6.138, 8.099, 15.803], [0.887, 6.106, 15.019], [6.553, 3.001, 19.321], [2.696, 3.906, 16.796], [0.017, 7.777, 21.989], [1.37, 4.022, 15.034], [7.981, 4.267, 22.172], [3.849, 6.01, 22.455], [7.652, 2.512, 23.983], [9.099, 6.016, 22.468], [1.261, 4.265, 23.561], [5.148, 7.586, 19.844], [5.264, 0.755, 21.977], [9.453, 9.6, 20.313], [5.214, 6.004, 23.933], [5.368, 9.139, 17.189], [1.32, 2.41, 20.339], [9.88, 7.775, 19.45], [9.409, 10.121, 16.691], [5.209, 2.511, 23.93], [1.693, 0.266, 19.194], [3.956, 5.962, 20.393], [1.266, 7.766, 23.571], [1.261, 0.765, 23.566], [10.312, 1.064, 15.784], [3.85, 9.512, 22.46], [7.656, 6.009, 23.992], [9.094, 2.516, 22.458], [9.057, 1.198, 18.185], [10.466, 9.524, 23.952], [3.845, 2.512, 22.454], [0.943, 7.99, 15.654], [8.037, 6.857, 11.06], [4.038, 9.388, 20.354], [6.956, 1.476, 17.962], [8.808, 7.093, 17.827], [6.506, 4.26, 23.56], [10.414, 0.889, 19.83], [9.103, 9.516, 22.472], [2.735, 7.764, 22.176], [4.806, 4.249, 19.649], [9.169, 2.682, 20.354], [6.379, 5.647, 19.669], [0.9, 3.411, 17.734], [1.01, 4.399, 9.782], [0.082, 9.09, 17.91], [6.728, 9.409, 14.328], [3.186, 0.195, 15.157], [2.405, 3.963, 12.988], [1.172, 7.085, 19.08], [5.158, 0.154, 15.406], [8.981, 9.289, 14.833], [2.566, 6.146, 13.664], [10.415, 8.886, 13.442], [3.145, 9.677, 16.926], [7.301, 4.724, 13.215], [0.59, 4.563, 11.731], [9.85, 3.045, 16.357], [5.145, 0.644, 18.302], [8.973, 5.361, 12.079], [7.026, 2.816, 16.476], [1.028, 4.241, 19.733], [2.954, 4.313, 10.728], [2.356, 2.049, 12.248], [3.134, 2.094, 16.158]]}, "structure_after_r2SCAN": {"cell_angstrom": [10.5, 10.5, 29.0], "elements": "O Si O O O O O O Si Si O O O Si O O O Si O O Si O O O Si Si O Si Si Si Si O O O O O O Si Si O Si O Si O O O O O Si Si O O O Si O O O Si O O Si O Si O O Si Si O O O O O Hf O O O Hf O O O O O O O O O Hf O Hf O O O O O O O Hf O O O O O Hf O Hf O O O Hf O Hf Hf Hf O O O Hf O Hf Hf O O O Hf Hf O Hf O Hf O O Hf O O O Hf O Hf Hf Hf O Hf O O O Po O Dy Po Dy O O O O Po O O O Dy O Dy O Po O O O", "tags": "1100001100011111010100011011000110001000100101011100010010010101011010002121112222112222121221221112211112122222121211112112212221221111121221111111111111111111111111", "positions_angstrom": [[3.55, 8.492, 14.302], [0.761, 1.147, 9.082], [7.84, 9.416, 5.473], [8.157, 5.403, 7.263], [1.144, 0.239, 5.72], [3.814, 4.537, 5.461], [7.478, 9.092, 9.83], [6.629, 0.938, 9.575], [5.002, 1.686, 5.996], [2.759, 5.348, 6.423], [5.724, 2.92, 5.25], [5.367, 4.163, 14.846], [4.841, 9.433, 9.933], [4.511, 9.165, 11.524], [7.163, 5.385, 16.407], [3.812, 7.695, 11.766], [7.448, 3.324, 8.771], [8.666, 5.628, 17.003], [1.737, 1.59, 7.842], [3.375, 10.229, 11.973], [8.158, 5.497, 5.635], [0.932, 2.723, 5.522], [3.029, 6.828, 5.842], [9.377, 4.872, 9.652], [8.498, 8.39, 10.842], [9.995, 9.21, 8.526], [9.919, 8.513, 9.979], [6.201, 4.091, 16.268], [6.322, 9.556, 6.039], [4.019, 7.942, 6.458], [8.679, 4.283, 8.313], [5.215, 6.456, 13.556], [4.847, 4.224, 12.293], [1.177, 5.092, 6.322], [6.14, 9.698, 7.657], [0.122, 8.522, 5.477], [4.999, 4.081, 17.364], [4.744, 5.787, 8.32], [5.435, 4.437, 5.704], [9.903, 0.354, 8.575], [3.771, 7.239, 13.357], [5.652, 0.36, 5.379], [0.051, 3.935, 6.1], [4.303, 2.385, 20.3], [9.838, 3.474, 7.495], [5.108, 2.981, 9.921], [8.956, 8.503, 7.513], [1.63, 0.296, 10.121], [2.012, 0.543, 11.706], [6.177, 2.315, 8.91], [4.578, 7.365, 7.894], [5.369, 8.294, 5.626], [9.338, 4.465, 5.146], [5.794, 4.961, 13.48], [8.583, 6.984, 5.235], [2.973, 9.179, 6.367], [0.301, 2.486, 9.876], [1.333, 9.26, 6.324], [5.412, 1.902, 7.541], [5.163, 5.553, 9.846], [9.041, 8.372, 5.891], [5.836, 9.347, 12.373], [1.845, 1.586, 6.222], [8.753, 9.13, 12.276], [5.596, 4.886, 7.266], [4.564, 4.275, 10.684], [6.231, 9.894, 9.265], [3.397, 1.702, 5.813], [0.781, 0.066, 12.623], [3.217, 5.222, 8.006], [0.969, 8.95, 7.881], [6.674, 5.241, 5.006], [6.8, 7.653, 23.504], [8.954, 4.309, 17.974], [10.756, 5.914, 23.878], [10.208, 6.606, 13.379], [3.699, 0.579, 19.634], [3.081, 4.144, 18.783], [2.698, 9.41, 23.925], [5.503, 9.402, 23.874], [3.017, 4.155, 22.101], [0.298, 4.166, 21.914], [6.573, 8.505, 18.686], [2.343, 5.919, 16.545], [2.699, 5.905, 23.919], [8.273, 0.656, 22.113], [6.799, 0.654, 23.501], [7.945, 9.407, 23.931], [8.176, 4.27, 19.84], [0.304, 0.657, 21.917], [4.142, 7.701, 18.056], [10.749, 2.418, 23.868], [3.023, 0.655, 22.11], [9.415, 5.874, 20.279], [5.554, 7.647, 21.916], [8.276, 7.66, 22.12], [2.155, 7.855, 17.381], [7.431, 10.301, 16.673], [9.723, 5.26, 15.799], [5.546, 4.152, 21.908], [2.693, 2.41, 23.92], [6.178, 8.051, 15.687], [0.962, 6.038, 14.974], [6.775, 2.895, 19.274], [2.848, 3.877, 16.762], [0.306, 7.671, 21.925], [1.438, 3.959, 14.977], [8.27, 4.161, 22.108], [4.137, 5.904, 22.391], [7.94, 2.407, 23.919], [9.388, 5.91, 22.404], [1.549, 4.159, 23.498], [5.304, 7.522, 19.771], [5.552, 0.649, 21.913], [9.658, 9.485, 20.253], [5.502, 5.898, 23.87], [5.473, 9.086, 17.116], [1.636, 2.21, 20.169], [10.072, 7.66, 19.39], [9.494, 10.05, 16.667], [5.498, 2.405, 23.867], [1.87, -0.008, 19.199], [4.182, 5.866, 20.319], [1.555, 7.66, 23.508], [1.55, 0.659, 23.502], [10.432, 0.939, 15.716], [4.139, 9.406, 22.396], [7.945, 5.903, 23.929], [9.383, 2.41, 22.394], [9.174, 1.087, 18.134], [10.755, 9.418, 23.888], [4.133, 2.406, 22.39], [1.044, 7.934, 15.546], [8.068, 6.894, 11.082], [4.282, 9.311, 20.296], [7.057, 1.402, 17.894], [8.981, 6.981, 17.769], [6.795, 4.154, 23.496], [10.621, 0.742, 19.77], [9.392, 9.41, 22.408], [3.024, 7.658, 22.113], [5.011, 4.156, 19.581], [9.506, 2.627, 20.261], [6.608, 5.543, 19.592], [1.07, 3.324, 17.672], [1.003, 4.355, 9.84], [0.216, 8.996, 17.818], [6.824, 9.387, 14.263], [3.279, 0.178, 15.087], [2.467, 3.886, 12.993], [1.35, 6.985, 18.99], [5.245, 0.129, 15.281], [9.033, 9.172, 14.845], [2.584, 6.104, 13.559], [10.463, 8.798, 13.469], [3.224, 9.659, 16.821], [7.316, 4.719, 13.147], [0.598, 4.485, 11.763], [10.021, 2.952, 16.312], [5.245, 0.578, 18.252], [9.0, 5.363, 12.064], [7.138, 2.744, 16.393], [1.225, 4.061, 19.718], [2.963, 4.352, 10.708], [2.364, 2.041, 12.105], [3.261, 2.102, 15.972]]}, "notes_on_the_results": {"known_limit": "Where our DFT code holds a lanthanide's 4f shell in the core, it uses pslibrary's PAW files with an added f projector. That projector was set by agreement with VASP, so a repeat in VASP isn't wholly independent. "}, "run_times": ["melt and quench of 2 cells with the learned potential PET-MAD, 64 runs (166 atoms): 2,064 to 7,037 s each on 4 vCPUs (AMD EPYC, Intel Xeon).", "r²SCAN relaxation in our DFT code, 128 runs (166 atoms): 518 to 2,985 s each on 16 vCPUs (AMD EPYC, Intel Xeon).", "HSE06 single point in our DFT code, 4 runs (166 atoms): 875 to 1,582 s each on 16 vCPUs (AMD EPYC, Intel Xeon)."]}